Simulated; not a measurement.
{"formula": "BaTi11O20", "space_group": "P-1", "property": "relaxed structure and formation energy", "method": {"name": "r²SCAN+U (U = 1.4 eV on Ti)", "program": "dft", "known_error": "On oxides and halides with a U in our tests, it missed measured formation enthalpies by 0.03 eV per atom and volumes by 1% on average. Its competing phases and elements may have used any of our builds. Put on one zero, their energies agreed within 0.13 meV per atom in nine of ten, but about one magnetic run in fifty ended in another state."}, "notes": ["A learned potential took the relaxation's first steps, and DFT finished it. No distortion of lower symmetry was looked for, except any that an order of spins or orbitals brings, so the crystal may be unstable against one.", "The hull is built from a list of measured and predicted phases of these elements, in the same method. Most of those were relaxed by a learned potential and then loosely by DFT, which in a few left the potential's cell as it was.", "The energies of the metals with a U, and of O₂, F₂ and Cl₂, each have a shift that is fitted to measured formation enthalpies.", "A label such as Ti1 counts that element's sites, in the structure's order.", "The formation energy is relative to bcc Ba, Ti's fitted energy and O₂'s fitted energy.", "Our list of phases has no other structure of this formula, so none was compared.", "In our tests on six oxides and oxyhalides of Ti or V with one d electron, the gap in r²SCAN with a U was 0.1 to 0.7 eV too narrow in three, but about 0.8 too wide in the three whose measured gaps are only 0.1 to 0.2 eV.", "r²SCAN+U can choose the wrong magnetic order, or give one to a crystal that really has none.", "A U can give moments to a compound with one d electron that really has none, as it does the metal SrVO₃, and VO₂, whose ions really pair."], "caution": "Some of these results are doubtful; see the notes after them.", "structure": {"cell": {"a": 7.234, "b": 7.737, "c": 13.268, "alpha": 90.56, "beta": 92.77, "gamma": 103.36}, "sites": [["Ba", "2i", 0.0235, 0.2052, 0.2392], ["Ti", "2i", 0.1369, 0.3572, 0.7149], ["Ti", "2i", 0.1779, 0.5734, 0.0714], ["Ti", "2i", 0.183, 0.2847, 0.918], ["Ti", "2i", 0.1768, 0.4244, 0.4881], ["Ti", "2i", 0.1914, 0.0625, 0.5673], ["Ti", "2i", 0.1854, 0.9267, 1.0019], ["Ti", "2i", 0.1996, 0.8072, 0.4199], ["Ti", "2i", 0.4665, 0.5706, 0.2919], ["Ti", "2i", 0.4834, 0.7749, 0.6304], ["Ti", "2i", 0.4894, 0.7029, 0.8748], ["Ti", "2i", 0.492, 0.0635, 0.7941], ["O", "2i", -0.0048, 0.6008, 0.1728], ["O", "2i", 0.0058, 0.1231, 0.6685], ["O", "2i", -0.0047, 0.1655, 0.4728], ["O", "2i", -0.0034, 0.6774, 0.9734], ["O", "2i", 0.0035, 0.5512, 0.3971], ["O", "2i", 0.0287, 0.0465, 0.9061], ["O", "2i", 0.3163, 0.3209, 0.6004], ["O", "2i", 0.3218, 0.6759, 0.5158], ["O", "2i", 0.3215, 0.9588, 0.6666], ["O", "2i", 0.325, 0.5343, 0.9527], ["O", "2i", 0.3334, 0.1858, 0.0273], ["O", "2i", 0.3386, 0.8258, 0.1003], ["O", "2i", 0.3361, 0.8842, 0.8757], ["O", "2i", 0.3358, 0.2551, 0.7971], ["O", "2i", 0.3269, 0.393, 0.3738], ["O", "2i", 0.3326, 0.0516, 0.45], ["O", "2i", 0.3446, 0.4583, 0.1697], ["O", "2i", 0.3428, 0.5834, 0.7344], ["O", "2i", 0.3584, 0.7644, 0.3042], ["O", "2i", 0.386, 0.1238, 0.2348]], "relaxed_in": "r²SCAN+U (U = 1.4 eV on Ti)", "before_relaxation": {"source": "a guess, made by putting other elements into another crystal's structure, and relaxing or resizing it with learned potentials", "space_group": "P-1", "cell": {"a": 7.16, "b": 7.644, "c": 13.19, "alpha": 90.27, "beta": 92.63, "gamma": 103.34}, "sites": [["Ba", "2i", 0.0254, 0.2105, 0.2417], ["Ti", "2i", 0.1444, 0.3617, 0.7146], ["Ti", "2i", 0.17, 0.5732, 0.0716], ["Ti", "2i", 0.1752, 0.2942, 0.9152], ["Ti", "2i", 0.1788, 0.4257, 0.4865], ["Ti", "2i", 0.1863, 0.0612, 0.5639], ["Ti", "2i", 0.188, 0.9311, 0.9983], ["Ti", "2i", 0.1943, 0.803, 0.4197], ["Ti", "2i", 0.4764, 0.574, 0.2887], ["Ti", "2i", 0.4856, 0.7853, 0.6328], ["Ti", "2i", 0.493, 0.7062, 0.8742], ["Ti", "2i", 0.4967, 0.0731, 0.7921], ["O", "2i", 0.0011, 0.5915, 0.1755], ["O", "2i", 0.0029, 0.1242, 0.666], ["O", "2i", 0.0028, 0.1757, 0.4687], ["O", "2i", 0.0029, 0.6784, 0.9706], ["O", "2i", 0.0134, 0.5442, 0.3982], ["O", "2i", 0.0195, 0.0491, 0.9077], ["O", "2i", 0.318, 0.3281, 0.5948], ["O", "2i", 0.3187, 0.6712, 0.5214], ["O", "2i", 0.324, 0.9548, 0.6655], ["O", "2i", 0.3248, 0.5339, 0.9511], ["O", "2i", 0.3299, 0.1774, 0.0246], ["O", "2i", 0.3302, 0.8224, 0.0983], ["O", "2i", 0.3304, 0.8878, 0.8793], ["O", "2i", 0.3341, 0.2537, 0.7979], ["O", "2i", 0.3338, 0.3857, 0.3775], ["O", "2i", 0.3397, 0.0515, 0.447], ["O", "2i", 0.3408, 0.4577, 0.1656], ["O", "2i", 0.3434, 0.5963, 0.7316], ["O", "2i", 0.3533, 0.7696, 0.3082], ["O", "2i", 0.383, 0.1245, 0.2344]]}}, "values": {"formation_energy_eV_per_atom": -3.269, "energy_above_hull_meV_per_atom": 0, "band_gap_eV": 0.64, "density_g_per_cm3": 4.53, "volume_Å3_per_atom": 11.27, "magnetic_order": "antiferromagnetic", "kind_of_order_is_decided_in_this_method": true, "net_moment_μB_per_formula_unit": 0.0, "dimensions_of_bonding": 3, "is_polar": false, "nearest_neighbours_Å": {"Ti–O": 1.84, "Ba–O": 2.68}, "neighbours": {"Ba": "12 O at 2.68 to 3.45 Å [1 more O at 3.70 Å]", "Ti1, Ti3, Ti5 and Ti10": "6 O at 1.84 to 2.18 Å [TiO₆ octahedron, uneven bonds, angles 77 to 104°]", "Ti2, Ti4, Ti6, Ti7 and Ti9": "6 O at 1.91 to 2.16 Å [TiO₆ octahedron, uneven bonds, angles 78 to 103°]", "Ti8 and Ti11": "6 O at 1.85 to 2.14 Å [TiO₆ octahedron, uneven bonds, angles 78 to 106°]", "O1": "3 Ti (1 at 1.87, 1 at 1.97 and 1 at 2.07 Å) and 1 Ba at 3.24 Å", "O2, O6, O9, O13, O17 and O20": "3 Ti at 1.88 to 2.11 Å and 1 Ba at 2.68 to 2.89 Å", "O3 and O4": "4 Ti at 2.01 to 2.14 Å and 1 Ba at 2.98 to 3.13 Å", "O5 and O18": "4 Ti at 1.99 to 2.18 Å and 1 Ba at 3.42 to 3.45 Å", "O7 and O14": "4 Ti at 2.03 to 2.14 Å", "O8, O10, O11, O12, O16 and O19": "3 Ti at 1.84 to 2.06 Å", "O15": "3 Ti (1 at 1.89, 1 at 1.95 and 1 at 2.10 Å) and 1 Ba at 2.87 Å"}, "shortest_distances_of_other_pairs_Å": {"Ti–Ti": 2.78, "Ba–Ti": 3.51}, "lowest_mixture_of_other_formulas": [{"formula": "BaTi6O12", "space_group": "C2/m", "share_of_atoms": 0.594, "formation_energy_eV_per_atom": -3.32, "structure_is_from": "the Materials Project"}, {"formula": "Ti3O5", "space_group": "Cmc2_1", "share_of_atoms": 0.25, "formation_energy_eV_per_atom": -3.22, "structure_is_from": "our own calculations"}, {"formula": "Ti2O3", "space_group": "Immm", "share_of_atoms": 0.156, "formation_energy_eV_per_atom": -3.146, "structure_is_from": "OQMD"}], "energy_above_that_mixture_meV_per_atom": -1}, "notes_on_the_results": {"notes": ["Through its 12 O, Ba shares faces with 5 Ti, edges with 6 Ti, and corners with 13 Ti. Through its 6 O, each Ti shares faces with 0 to 1 Ba and 0 to 1 Ti, edges with 0 to 2 Ba and 3 to 5 Ti, and corners with 0 to 3 Ba and 4 to 7 Ti (Ti–O–Ti 121 to 173°).", "The Ti₃O₅ in the mixture lies 24 meV per atom below a measured form, which is in space group C2/m (COD 2310725).", "The relaxed crystal is itself among the listed phases, one built by analogy with a form of SrTi₁₁O₂₀.", "Occupations of the d shells' natural orbitals, out of 1 for each spin, with U = 1.4 eV on Ti: Ti1, majority 0.44, 0.28, 0.25, 0.17 × 2 and minority 0.27, 0.25, 0.18, 0.14, 0.13; Ti2, majority 0.88, 0.25, 0.20, 0.13, 0.12 and minority 0.23, 0.20, 0.11, 0.10, 0.08; Ti3, majority 0.63, 0.28, 0.23, 0.15, 0.14 and minority 0.26, 0.23, 0.13, 0.12, 0.10; Ti4, majority 0.90, 0.25, 0.21, 0.12 × 2 and minority 0.22, 0.20, 0.11, 0.10, 0.08. Other sites are left out.", "The electrons with a U may settle in several states, and this is the lowest that a search found in this cell.", "Whether the band gap is direct is left open, since the calculated cell, of 128 atoms, is nearly 4 copies of a smaller one, whose bands it folds together."]}, "run_times": {"relaxation_and_ground_state": ["The learned potential PET-MAD, first guess at the structure, which DFT may not use (64 atoms): 16 s on 4 vCPUs (AMD EPYC).", "r²SCAN+U single point, 53 runs: from 16 s (64 atoms, 18 k-points, light settings) to 11 min (128 atoms, 12 k-points, spin-polarised, light settings) on 16 vCPUs, summing to 2.1 h.", "r²SCAN+U search for the lowest filling of the orbitals, 2 runs (spin-polarised, light settings): 1.8 min (128 atoms, 2 k-points) and 8.8 min (64 atoms, 4 k-points) on 16 vCPUs (AMD EPYC).", "r²SCAN+U relaxation, unconverged (64 atoms, 64 k-points, spin-polarised, 42 steps): 36 min on 16 vCPUs (AMD EPYC).", "r²SCAN+U relaxation, 7 runs: from 71 s (64 atoms, 60 k-points, 2 steps) to 11 min (128 atoms, 16 k-points, spin-polarised, 9 steps) on 16 vCPUs (AMD EPYC), summing to 47 min.", "r²SCAN+U single point, 13 runs (spin-polarised, light settings): from 2.1 min (64 atoms, 18 k-points) to 13 min (128 atoms, 12 k-points) on 16 vCPUs (AMD EPYC), summing to 76 min.", "r²SCAN+U single point with band energies, 2 runs (128 atoms, 32 k-points, spin-polarised): 11 min (bands at 60 k-points) and 12 min (bands at 79 k-points) on 16 vCPUs (AMD EPYC).", "Together these used 85 vCPU-hours."]}}